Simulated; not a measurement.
{"material": "amorphous SiO₂/largely crystalline HfO₂ with an oxide layer of 75% Pm and 25% Eu", "family": "dipole layers between amorphous silica and largely crystalline hafnia", "design": {"dopant": "Eu", "codopant": "Pm", "share": 75}, "added_cations_1e14_per_cm2": {"Eu": 1.81, "Pm": 5.44}, "method": "Learned potentials made this structure. NEP89 quenched the two films, and PET-MAD relaxed them, and then, with every mass set to 25 u, melted the middle of the stack at 5000 K, held it at 3200 K for 4.5 ps, cooled it to 1400 K in 9 ps and then to 100 K, and relaxed it. r²SCAN in VASP at 420 eV (PAW, Γ point, dipole correction) then relaxed it for up to 12 steps, towards 0.12 eV/Å. Atoms tagged 0 stayed where the potentials put them, and those tagged 2 moved as one body. A threshold shift is the vacuum step of a blank, which is the same stack with a layer of HfO₂, less this stack's. The learned potential is poor for open 4f shells, so it melted Y in place of Eu, and only the DFT relaxation tells the two apart. There Eu is trivalent, with its 4f electrons held in the core, so their levels are left out of the gap. The learned potential is poor for open 4f shells, so it melted La in place of Pm, and only the DFT relaxation tells the two apart. There Pm is trivalent, with its 4f electrons held in the core, so their levels are left out of the gap. Our DFT code has no PAW file of Eu, Gd or Yb with 4f in the core, so VASP calculated these cells. The undoped ones are our DFT code's.", "check_against_measurements": "This method missed its check: for six elements, differences between mean shifts were 0.32 V off, where 0.25 was allowed and predicting no change gives 0.44. That supports a large change's direction, and not its size. The other quantities are unchecked. No measured shift was compared for Eu. No measured shift was compared for Pm.", "limits": "There is no silicon channel, gate metal or fixed charge, and the layer was put at the interface by hand. The potentials have no explicit long-range electrostatics. PET-MAD's energies favour large dipoles more than r²SCAN's do, so it probably exaggerates differences between layers. The slab's free faces can set its gap. The melt's height is fixed by an assumed volume for each oxide, which the added thickness mostly repeats.", "note": "This is one small glass. Its step scatters from glass to glass by 0.6 to 1.2 V, depending on the layer, so only the mean of many is a prediction. A state's shares are of its weight inside VASP's PAW spheres, and another division would give other shares.", "caution": "Some of these results are doubtful; see the notes after them.", "zero_of_the_shifts": "The blank only adds HfO₂ to HfO₂, which should shift nothing, yet its vacuum step lies 0.26 ± 0.05 V from that of the stack with no layer, for an unknown cause. So the zero of these shifts is unsure by about that much, and those from the blank were mostly more negative than the measured ones.", "threshold_shift_of_all_cells_V": {"mean": -0.5, "standard_error": 0.063, "cells": 128, "mean_from_the_stack_with_no_layer": -0.236}, "r2SCAN": {"vacuum_step_hafnia_less_silica_eV": -1.584, "slab_gap_eV": 3.667, "highest_filled_state_shares": {"O": 0.95, "Si": 0.0, "Hf": 0.04, "Eu": 0.0, "Pm": 0.0}, "lowest_empty_state_shares": {"O": 0.14, "Si": 0.0, "Hf": 0.86, "Eu": 0.0, "Pm": 0.0}, "threshold_shift_V": 0.616, "largest_force_left_eV_per_angstrom": 0.147, "dopants": {"Eu": {"effective_coordination_number": 4.68, "oxygen_bond_angstrom": 2.279, "share_of_its_oxygens_on_Si": 0.73, "share_of_its_oxygens_on_Hf": 0.18}, "Pm": {"effective_coordination_number": 5.49, "oxygen_bond_angstrom": 2.366, "share_of_its_oxygens_on_Si": 0.54, "share_of_its_oxygens_on_Hf": 0.5}}, "Si_O_Si_bridges": 38, "oxygens_on_one_Si": 20, "O_O_bonds": 0}, "structure_from_the_learned_potentials": {"cell_angstrom": [10.5, 10.5, 30.0], "elements": "O O O Si O O Si O O Si Si Si O O Si Si O Si O Si O Si Si Si O O Si O Si O O O Si Si O O Si O O Si O O Si O O O O O O O O O O Si O Si Si O O Si O O O O O O O O Si O O O O Hf Hf O O O O O O O O Hf Hf O O Hf O O O Hf O O O O Hf Hf O O O O Hf O Hf O O O Hf O Hf Hf O O O O O Hf Hf Hf O O O Hf Hf O O Hf O Hf O O O Hf O Hf O O O O Hf O Hf O O Eu O O Pm O O Pm Pm O O O Pm Pm O O O Pm O Eu", "tags": "01101111001111000100001000001101110101111011110100001100111001111000101021211221222121121211111111222211122221221211122112212211122222112112221111111111111111111111", "positions_angstrom": [[9.99, 1.163, 5.683], [6.863, 1.193, 11.302], [9.734, 8.181, 12.408], [6.334, 0.602, 7.472], [0.055, 8.758, 9.625], [5.892, 1.735, 16.701], [0.335, 4.336, 11.646], [10.264, 8.767, 16.691], [8.33, 4.993, 8.175], [7.31, 4.896, 9.439], [10.453, 1.841, 9.595], [4.163, 8.805, 10.009], [8.552, 10.416, 13.385], [0.037, 3.14, 10.579], [10.016, 8.405, 8.063], [2.273, 7.023, 7.293], [2.165, 5.665, 6.395], [10.193, 6.772, 13.044], [5.89, 4.426, 8.759], [10.462, 2.546, 6.472], [2.137, 4.033, 8.464], [7.879, 7.685, 6.249], [3.886, 3.385, 11.836], [8.198, 4.75, 6.558], [9.816, 9.944, 7.562], [5.176, 10.099, 6.92], [4.969, 8.501, 7.142], [7.59, 0.715, 6.454], [6.998, 2.826, 11.388], [7.205, 5.859, 10.69], [8.616, 7.689, 7.687], [5.512, 3.287, 11.887], [5.441, 5.955, 16.058], [6.996, 0.842, 17.553], [2.608, 6.528, 8.818], [7.615, 3.344, 10.008], [9.007, 10.452, 6.237], [7.958, 3.452, 15.082], [3.685, 4.357, 10.515], [7.736, 0.296, 10.219], [3.742, 10.199, 13.365], [3.49, 7.952, 6.698], [8.383, 9.048, 12.57], [9.792, 5.578, 11.96], [9.14, 1.029, 10.065], [3.153, 1.915, 11.908], [8.546, 9.016, 5.486], [0.603, 3.669, 13.091], [6.987, 0.029, 8.837], [0.841, 7.789, 7.342], [8.214, 6.169, 5.715], [1.482, 3.083, 6.111], [7.838, 9.407, 11.028], [2.53, 0.548, 12.697], [6.249, 7.796, 6.404], [5.566, 3.624, 7.36], [2.503, 5.084, 9.635], [4.302, 7.878, 11.382], [1.154, 0.774, 9.701], [2.477, 4.132, 6.879], [10.492, 2.224, 8.054], [7.996, 3.35, 12.514], [4.79, 10.196, 10.486], [2.621, 9.05, 9.534], [1.571, 1.106, 13.898], [5.664, 2.043, 7.673], [4.088, 3.887, 6.732], [4.992, 8.235, 8.731], [1.304, 9.729, 10.168], [6.736, 4.058, 6.312], [1.454, 5.28, 10.869], [9.41, 3.754, 6.128], [3.572, 0.402, 22.501], [4.122, 1.549, 17.886], [2.159, 5.659, 22.985], [7.334, 7.434, 18.958], [6.182, 2.119, 20.988], [8.78, 2.161, 24.465], [8.782, 9.156, 24.466], [9.739, 5.502, 20.471], [1.044, 0.41, 22.7], [6.295, 3.911, 22.701], [0.722, 9.16, 24.512], [2.902, 9.251, 19.149], [10.076, 0.409, 24.092], [3.226, 10.098, 17.376], [1.04, 3.868, 18.698], [2.16, 9.159, 22.986], [2.855, 2.097, 16.508], [8.781, 5.661, 24.468], [9.81, 6.927, 18.499], [0.509, 3.881, 20.606], [9.091, 4.439, 17.565], [1.616, 9.242, 20.792], [1.721, 5.647, 20.852], [7.094, 8.185, 13.069], [0.548, 7.254, 20.265], [10.137, 2.625, 17.874], [8.823, 7.404, 22.508], [3.53, 9.157, 24.459], [8.824, 0.405, 22.509], [0.722, 2.16, 24.513], [8.27, 5.605, 19.117], [1.815, 5.093, 16.028], [8.91, 8.765, 18.15], [6.296, 0.412, 22.7], [3.571, 3.906, 22.502], [1.043, 3.909, 22.697], [4.824, 7.409, 24.087], [6.019, 0.558, 18.816], [7.412, 9.16, 22.993], [2.158, 2.16, 22.985], [4.548, 8.741, 19.982], [5.97, 2.16, 24.514], [4.681, 5.836, 20.008], [1.556, 2.113, 20.974], [9.69, 2.336, 20.01], [4.823, 0.408, 24.086], [10.076, 3.909, 24.091], [7.042, 3.725, 16.737], [0.165, 2.218, 15.985], [1.045, 7.409, 22.699], [6.297, 7.411, 22.702], [5.592, 4.0, 20.378], [4.824, 3.909, 24.086], [5.97, 5.659, 24.514], [9.194, 6.404, 14.274], [0.221, 0.607, 20.432], [7.074, 5.62, 20.904], [7.41, 2.16, 22.992], [3.529, 2.158, 24.456], [3.53, 5.661, 24.457], [0.723, 5.658, 24.512], [10.076, 7.408, 24.091], [9.738, 9.297, 19.858], [5.957, 7.392, 20.451], [3.573, 7.405, 22.501], [1.898, 7.476, 18.821], [6.784, 9.254, 20.976], [8.821, 3.908, 22.509], [7.411, 5.66, 22.994], [5.97, 9.162, 24.513], [5.391, 0.278, 20.702], [3.606, 0.645, 19.714], [5.279, 6.271, 14.439], [5.573, 9.753, 12.346], [4.432, 6.811, 16.955], [1.636, 9.989, 11.77], [3.382, 6.628, 13.109], [1.189, 6.844, 13.608], [0.626, 0.756, 18.471], [3.168, 5.277, 18.153], [7.272, 5.658, 13.077], [3.42, 4.231, 13.148], [7.652, 9.956, 17.134], [4.266, 3.239, 19.03], [10.424, 6.261, 16.241], [1.361, 0.073, 16.127], [7.041, 5.852, 16.466], [6.862, 4.116, 18.864], [8.176, 1.954, 17.643], [9.322, 2.06, 13.917], [5.072, 4.351, 16.349], [2.115, 3.318, 14.831]]}, "structure_after_r2SCAN": {"cell_angstrom": [10.5, 10.5, 30.0], "elements": "O O O Si O O Si O O Si Si Si O O Si Si O Si O Si O Si Si Si O O Si O Si O O O Si Si O O Si O O Si O O Si O O O O O O O O O O Si O Si Si O O Si O O O O O O O O Si O O O O Hf Hf O O O O O O O O Hf Hf O O Hf O O O Hf O O O O Hf Hf O O O O Hf O Hf O O O Hf O Hf Hf O O O O O Hf Hf Hf O O O Hf Hf O O Hf O Hf O O O Hf O Hf O O O O Hf O Hf O O Eu O O Pm O O Pm Pm O O O Pm Pm O O O Pm O Eu", "tags": "01101111001111000100001000001101110101111011110100001100111001111000101021211221222121121211111111222211122221221211122112212211122222112112221111111111111111111111", "positions_angstrom": [[9.99, 1.163, 5.683], [6.948, 1.193, 11.329], [9.816, 8.188, 12.42], [6.334, 0.602, 7.472], [0.072, 8.744, 9.611], [5.813, 1.57, 16.42], [0.308, 4.35, 11.594], [10.337, 8.674, 16.457], [8.33, 4.993, 8.175], [7.31, 4.896, 9.439], [10.457, 1.831, 9.583], [4.167, 8.838, 9.987], [8.576, 10.395, 13.332], [0.041, 3.158, 10.526], [10.016, 8.405, 8.063], [2.273, 7.023, 7.293], [2.165, 5.665, 6.395], [10.221, 6.745, 13.01], [5.89, 4.426, 8.759], [10.462, 2.546, 6.472], [2.137, 4.033, 8.464], [7.879, 7.685, 6.249], [3.908, 3.306, 11.718], [8.198, 4.75, 6.558], [9.816, 9.944, 7.562], [5.176, 10.099, 6.92], [4.969, 8.501, 7.142], [7.59, 0.715, 6.454], [7.04, 2.84, 11.372], [7.184, 5.821, 10.716], [8.616, 7.689, 7.687], [5.515, 3.207, 11.806], [5.234, 5.754, 15.625], [6.968, 0.701, 17.239], [2.608, 6.528, 8.818], [7.635, 3.328, 9.965], [9.007, 10.452, 6.237], [7.885, 2.914, 14.963], [3.732, 4.375, 10.457], [7.751, 0.273, 10.219], [3.712, 10.294, 13.373], [3.49, 7.952, 6.698], [8.437, 9.015, 12.534], [9.809, 5.629, 11.854], [9.167, 1.0, 10.065], [3.114, 1.87, 11.763], [8.546, 9.016, 5.486], [0.548, 3.673, 13.029], [6.987, 0.029, 8.837], [0.841, 7.789, 7.342], [8.214, 6.169, 5.715], [1.482, 3.083, 6.111], [7.88, 9.371, 11.0], [2.504, 0.524, 12.591], [6.249, 7.796, 6.404], [5.566, 3.624, 7.36], [2.526, 5.083, 9.61], [4.24, 7.875, 11.323], [1.168, 0.779, 9.691], [2.477, 4.132, 6.879], [10.492, 2.224, 8.054], [8.018, 3.453, 12.474], [4.82, 10.198, 10.517], [2.655, 9.1, 9.422], [1.438, 1.051, 13.705], [5.664, 2.043, 7.673], [4.088, 3.887, 6.732], [4.992, 8.235, 8.731], [1.329, 9.718, 10.098], [6.736, 4.058, 6.312], [1.52, 5.269, 10.893], [9.41, 3.754, 6.128], [3.585, 0.183, 22.112], [4.074, 1.289, 17.608], [2.173, 5.44, 22.597], [7.332, 7.202, 18.547], [6.215, 1.892, 20.6], [8.793, 1.941, 24.076], [8.795, 8.937, 24.078], [9.818, 5.296, 20.157], [1.058, 0.19, 22.311], [6.309, 3.691, 22.312], [0.736, 8.941, 24.123], [2.926, 8.954, 18.753], [10.089, 0.189, 23.704], [3.158, 9.872, 17.032], [1.037, 3.709, 18.337], [2.174, 8.94, 22.597], [2.772, 1.883, 16.322], [8.794, 5.441, 24.079], [9.835, 6.843, 18.268], [0.567, 3.66, 20.236], [9.091, 4.392, 17.203], [1.559, 8.952, 20.344], [1.811, 5.41, 20.489], [7.191, 8.093, 13.043], [0.662, 6.969, 19.92], [10.033, 2.548, 17.522], [8.837, 7.184, 22.119], [3.544, 8.938, 24.07], [8.837, 0.185, 22.12], [0.735, 1.941, 24.124], [8.346, 5.436, 18.814], [1.858, 5.022, 15.935], [8.867, 8.642, 17.811], [6.31, 0.192, 22.311], [3.584, 3.687, 22.114], [1.056, 3.69, 22.309], [4.837, 7.19, 23.698], [5.97, 0.303, 18.465], [7.425, 8.941, 22.604], [2.172, 1.941, 22.596], [4.566, 8.499, 19.622], [5.983, 1.94, 24.125], [4.712, 5.601, 19.7], [1.599, 1.919, 20.597], [9.703, 2.214, 19.69], [4.836, 0.189, 23.697], [10.089, 3.689, 23.703], [6.863, 3.546, 16.393], [0.099, 2.098, 15.696], [1.058, 7.189, 22.31], [6.31, 7.191, 22.313], [5.623, 3.788, 19.997], [4.837, 3.69, 23.698], [5.984, 5.439, 24.126], [9.242, 6.312, 14.236], [0.207, 0.472, 19.994], [7.127, 5.425, 20.538], [7.424, 1.941, 22.603], [3.542, 1.938, 24.067], [3.544, 5.441, 24.068], [0.737, 5.439, 24.123], [10.089, 7.189, 23.703], [9.552, 9.386, 19.445], [5.975, 7.166, 20.06], [3.586, 7.186, 22.112], [1.968, 7.147, 18.437], [6.782, 9.021, 20.608], [8.834, 3.688, 22.12], [7.424, 5.441, 22.605], [5.983, 8.942, 24.125], [5.387, 0.04, 20.345], [3.58, 0.354, 19.386], [5.036, 6.208, 14.047], [5.582, 9.715, 12.436], [4.434, 6.608, 16.711], [1.689, 9.901, 11.69], [3.24, 6.407, 12.702], [1.219, 6.779, 13.591], [0.578, 0.696, 18.069], [3.207, 5.03, 17.864], [7.277, 5.726, 13.082], [3.4, 4.138, 13.005], [7.649, 9.837, 16.771], [4.287, 3.016, 18.704], [10.596, 6.277, 16.084], [1.292, 0.027, 15.888], [6.869, 5.532, 15.718], [6.841, 4.046, 18.458], [8.09, 1.838, 17.476], [9.381, 1.998, 13.666], [4.824, 4.159, 15.961], [2.154, 3.256, 14.702]]}, "notes_on_the_results": {"known_limit": "Where our DFT code holds a lanthanide's 4f shell in the core, it uses pslibrary's PAW files with an added f projector. That projector was set by agreement with VASP, so a repeat in VASP isn't wholly independent. "}, "run_times": ["melt and quench of 2 cells with the learned potential PET-MAD, 64 runs (164 atoms): 1,916 to 7,999 s each on 4 vCPUs (AMD EPYC, Intel Xeon).", "r²SCAN relaxation in VASP, 128 runs (164 atoms): 861 to 7,116 s each on 16 vCPUs (AMD EPYC, Intel Xeon).", "HSE06 single point in VASP, 4 runs (164 atoms): 1,146 to 2,007 s each on 16 vCPUs (AMD EPYC)."]}